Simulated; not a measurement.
{"formula": "Fe2AsP3", "space_group": "Pm", "property": "Raman spectrum", "method": {"name": "harmonic modes at Γ, from force constants, Born charges and Raman tensors by perturbation theory in r²SCAN, with Placzek's formula for a powder's areas at 532 nm and 300 K, off resonance", "program": "The DFT code, with our own scripts for the modes, their symmetries and their areas", "known_error": "In our tests on 40 insulators, half of 110 measured Raman lines were met within 1.4%, and nine in ten within 7%; the line of largest area was the one that is measured strongest in 8 of 10 crystals (whose spectra we took from memory), and no efficiency was set against a measured one."}, "notes": ["Strongest means of largest area. Widths aren't calculated, and a narrow line may stand taller.", "Only a few kinds of bond are examined in naming a mode's motion, so it may also stretch others.", "Stability away from Γ wasn't calculated.", "The remaining notes are on the crystal's structure and ground state.", "r²SCAN puts the magnetic metals Cr, Fe and Co too low in energy beside many of their compounds, so one that has been made can seem unstable, most of all where that element is among its competing phases."], "caution": "Some of these results are doubtful; see the notes after them.", "structure": {"cell": {"a": 5.01, "b": 2.759, "c": 5.72, "beta": 90.67}, "sites": [["Fe", "1a", 0, 0, 0], ["Fe", "1b", 0.4839, 0.5, 0.5139], ["As", "1a", 0.8254, 0, 0.3768], ["P", "1a", 0.1757, 0, 0.6466], ["P", "1b", 0.3236, 0.5, 0.1382], ["P", "1b", 0.6671, 0.5, 0.8777]], "relaxed_in": "r²SCAN", "starting_structure": "a calculated one from the Open Quantum Materials Database"}, "values": {"lines_allowed_by_symmetry": 15, "strongest_line_cm-1": 318, "strongest_line_percent_of_area": 22, "strongest_line_efficiency_1e-9_per_cm_per_sr": 1600, "total_efficiency_1e-9_per_cm_per_sr": 7200, "lines": [{"frequency_cm-1": 166, "symmetry": "A″", "area_percent_of_strongest": 6, "kinetic_energy_and_motion": "As 69%, P 22%"}, {"frequency_cm-1": 224, "symmetry": "A′", "area_percent_of_strongest": 17, "kinetic_energy_and_motion": "As 45%, P 29%, Fe 26%"}, {"frequency_cm-1": 237, "symmetry": "A″", "area_percent_of_strongest": 19, "kinetic_energy_and_motion": "P 73%, Fe 23%"}, {"frequency_cm-1": 258, "symmetry": "A′", "area_percent_of_strongest": 3, "kinetic_energy_and_motion": "Fe 44%, As 41%"}, {"frequency_cm-1": 262, "symmetry": "A″", "area_percent_of_strongest": 8, "kinetic_energy_and_motion": "Fe 67%, P 33%; stretches Fe–P"}, {"frequency_cm-1": 265, "symmetry": "A″", "area_percent_of_strongest": 20, "kinetic_energy_and_motion": "P 88%"}, {"frequency_cm-1": 294, "symmetry": "A′", "area_percent_of_strongest": 7, "kinetic_energy_and_motion": "Fe 57%, P 29%; stretches Fe–P"}, {"frequency_cm-1": 314, "symmetry": "A″", "area_percent_of_strongest": 29, "kinetic_energy_and_motion": "P 50%, Fe 49%; stretches Fe–P"}, {"frequency_cm-1": 318, "symmetry": "A′", "area_percent_of_strongest": 100, "kinetic_energy_and_motion": "Fe 80%, P 16%"}, {"frequency_cm-1": 331, "symmetry": "A′", "area_percent_of_strongest": 67, "kinetic_energy_and_motion": "P 39%, Fe 35%, As 26%"}, {"frequency_cm-1": 390, "symmetry": "A′", "area_percent_of_strongest": 14, "kinetic_energy_and_motion": "P 65%, Fe 34%; stretches Fe–P"}, {"frequency_cm-1": 397, "symmetry": "A′", "area_percent_of_strongest": 33, "kinetic_energy_and_motion": "P 82%"}, {"frequency_cm-1": 425, "symmetry": "A′", "area_percent_of_strongest": 17, "kinetic_energy_and_motion": "P 82%, Fe 16%; stretches Fe–P"}, {"frequency_cm-1": 448, "symmetry": "A′", "area_percent_of_strongest": 98, "kinetic_energy_and_motion": "P 93%; stretches P–P"}, {"frequency_cm-1": 472, "symmetry": "A′", "area_percent_of_strongest": 13, "kinetic_energy_and_motion": "P 84%, Fe 15%; stretches Fe–P"}], "optical_modes_by_where_symmetry_allows_them": {"Raman and infrared": "10A′ + 5A″"}, "mean_electronic_permittivity": 19.35}, "ground_state": {"method": "r²SCAN", "program": "dft", "energy_above_hull_meV_per_atom": 29, "magnetic_order": "none"}, "notes_on_the_results": {"notes": ["The line at 448 cm⁻¹ is 98% as strong as the strongest, so a small error could make them change places.", "In the vibration at 318 cm⁻¹, with the largest move of an atom taken as 0.1 Å, the first-order changes of length include −0.03 to +0.10 Å for Fe–P (2.21 to 2.29 Å long, and changing most at 2.21), +0.03 Å for As–P (2.32 Å long) and −0.10 to −0.06 Å for Fe–As (2.34 Å long).", "For the three strongest lines, the sites with at least 15% of the kinetic energy are: Fe1 (58%) and Fe2 (21%) in the A′ line at 318 cm⁻¹; P2 (32%), P3 (30%) and P1 (30%) in the A′ line at 448 cm⁻¹; Fe2 (30%), As (26%) and P1 (16%) in the A′ line at 331 cm⁻¹. An element's sites are numbered in the structure's order.", "With a least direct gap of only 0.82 eV in r²SCAN, the Raman strengths are rough, and in our test a gap of 1.2 eV gave ZnO the wrong strongest line. They grow fast as a gap narrows, so any error in the gap shows in them, and a laser of 2.33 eV that is near the real gap, or above it, gives other strengths, by resonance.", "Polar modes are given at their transverse frequencies, with only the Raman area that is scattered within about 15 cm⁻¹ of those. Their longitudinal and oblique waves scatter at other frequencies, up to 501 cm⁻¹, and are left out of the lines, the total and the shares.", "The remaining notes are on the crystal's structure and ground state.", "At its size, the gap in r²SCAN is typically 20 to 40% too narrow, by our tests, and can be under half the real one."]}, "run_times": {"this_property": ["r²SCAN DFPT Γ-point phonons, permittivity and Born charges with their ground state (6 atoms, 270 k-points, further k-points of its own for the field's response): 33 s on 16 vCPUs (AMD EPYC).", "r²SCAN DFPT Raman tensors and χ⁽²⁾ with their ground state (6 atoms, 160 k-points, 728-point k-mesh for the density and further k-points of its own for the field's response): 96 s on 16 vCPUs (AMD EPYC).", "Together these used 34 vCPU-minutes."]}}